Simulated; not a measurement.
{"formula": "BaF2", "space_group": "Pnma", "property": "relaxed structure and formation energy", "method": {"name": "r²SCAN", "program": "dft", "known_error": "On oxides and halides in our tests, it missed measured formation enthalpies by 0.07 eV per atom and volumes by 1% on average. Its competing phases and elements may have used any of our builds. Put on one zero, their energies agreed within 0.13 meV per atom in nine of ten, but about one magnetic run in fifty ended in another state."}, "notes": ["A learned potential took the relaxation's first steps, and DFT finished it. No distortion of lower symmetry was looked for, except any that an order of spins or orbitals brings, so the crystal may be unstable against one.", "The hull is built from a list of measured and predicted phases of these elements, in the same method. Most of those were relaxed by a learned potential and then loosely by DFT, which in a few left the potential's cell as it was.", "A label such as F1 counts that element's sites, in the structure's order.", "The formation energy is relative to bcc Ba and F₂ molecules.", "A real form can lie above another if it is made at high pressure or temperature. DFT can also misrank two forms, as r²SCAN puts rutile above anatase, and hcp Co above bcc.", "The gap of a halide in r²SCAN is typically 25 to 35% too narrow, by our tests."], "structure": {"cell": {"a": 6.692, "b": 4.042, "c": 7.929}, "sites": [["Ba", "4c", 0.2492, 0.25, 0.1161], ["F", "4c", 0.3578, 0.25, 0.4308], ["F", "4c", 0.4699, 0.25, 0.8305]], "relaxed_in": "r²SCAN", "before_relaxation": {"source": "a calculated one from the Materials Project", "space_group": "Pnma", "cell": {"a": 6.714, "b": 4.053, "c": 7.979}, "sites": [["Ba", "4c", 0.2492, 0.25, 0.1168], ["F", "4c", 0.3577, 0.25, 0.4307], ["F", "4c", 0.4696, 0.25, 0.8296]]}}, "values": {"formation_energy_eV_per_atom": -4.163, "energy_above_hull_meV_per_atom": 20, "cohesive_energy_eV_per_atom": 5.43, "band_gap_eV": 7.75, "gap_is_direct": true, "least_direct_gap_eV": 7.75, "density_g_per_cm3": 5.43, "volume_Å3_per_atom": 17.87, "magnetic_order": "none", "dimensions_of_bonding": 3, "is_polar": false, "nearest_neighbours_Å": {"Ba–F": 2.6}, "neighbours": {"Ba": "9 F at 2.60 to 3.02 Å", "F1": "4 Ba (3 at 2.60 and 1 at 2.65 Å)", "F2": "5 Ba (1 at 2.70, 2 at 2.79 and 2 at 3.02 Å)"}, "shortest_distances_of_other_pairs_Å": {"Ba–Ba": 3.96}, "lowest_mixture_of_other_formulas": [{"formula": "Ba2F5", "space_group": "Ibam", "share_of_atoms": 0.933, "formation_energy_eV_per_atom": -3.574, "structure_is_from": "Alexandria"}, {"formula": "Ba", "share_of_atoms": 0.067}], "energy_above_that_mixture_meV_per_atom": -828}, "measured": ["Measured on BaF2 (Fm-3m): band gap 10.6 eV (probably a direct gap, at 298 K, by two-photon absorption).", "Measured on BaF2 (cubic fluorite, Fm-3m): band gap 11.0 eV.", "Measured on BaF2 (Fm-3m): cohesive energy 366.7 kcal/mol.", "Measured on BaF2 (fluorite, Fm-3m): cohesive energy 5.29 eV per atom.", "Measured on BaF2 (Fm-3m): cohesive energy 366.7 kcal/mol, or 5.301 eV per atom.", "Measured: density 5.409 g/cm³ (orthorhombic).", "Measured on BaF2 (Fm-3m): formation enthalpy -287.9 kcal/mol (298 K).", "Measured on BaF2 (Fm-3m): formation enthalpy -1200 kJ/mol, or -4.146 eV/atom (298 K).", "Measured on BaF2 (Fm-3m): formation enthalpy -1207.1 kJ/mol (298 K).", "Measured on BaF2 (fluorite, Fm-3m): smallest direct gap 11.0 eV (single crystal, Γ15-Γ1 interband transition, above exciton peak, reflection spectra).", "Measured on BaF2 (Fm-3m): smallest direct gap 11.0 eV (far-UV reflectance).", "Measured on BaF2 (Fm-3m): volume 19.86 Å³/atom (diffraction)."], "notes_on_the_results": {"notes": ["Through its 9 F, Ba shares faces with 4 Ba, edges with 8 Ba, and corners with 4 Ba.", "The crystal lies 20 meV per atom above another structure of this formula, a measured one (COD 9009004) in space group Fm-3m. That structure has a formation energy of −4.183 eV per atom and 19.8 Å³ per atom, and is listed with 3 atoms in its primitive cell. On its own mesh of k-points, that structure's gap is 7.4 eV in r²SCAN.", "The relaxed crystal is itself among the listed phases, one from the Materials Project, and the Materials Project or the COD lists a sample in its space group.", "No moments survive from a start with parallel spins.", "The band gap is direct, at Γ."]}, "run_times": {"relaxation_and_ground_state": ["r²SCAN single point, 2 runs (12 atoms): 8 s (54 k-points, spin-polarised) and 12 s (200 k-points) on 4 vCPUs (AMD EPYC).", "r²SCAN relaxation (12 atoms, 54 k-points, 5 steps): 10 s on 4 vCPUs (AMD EPYC).", "r²SCAN single point with band energies (12 atoms, 54 k-points, bands at 84 k-points): 11 s on 16 vCPUs (AMD EPYC).", "r²SCAN single point with band energies (12 atoms, 54 k-points, bands at 4 k-points): 6 s on 4 vCPUs (AMD EPYC).", "Together these used 5.3 vCPU-minutes."]}}